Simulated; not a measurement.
{"step": "CFO* → CF* + O*", "face": "Cu(111)", "about": "Part of a network of reactions for the thermal atomic layer deposition of Cu on itself. The slab was cut from the crystal at rev-vdW-DF2's lattice (a = 3.608 Å), and is 6.2 Å thick, with its lowest 50% of atoms held. In rev-vdW-DF2's tests of this slab with Cl, CO and an adatom, a finer k-mesh than the energies' moved an energy of adsorption by up to 0.02 eV (1.4%), a wider cell (where the site was the same) by 0.03 eV (2.2%), and more held layers by 0.04 eV (3.0%), where the percentages are of those energies' mean size.", "method": "Plane-wave PAW DFT in our DFT code. rev-vdW-DF2 made the structures and vibrations, from starts that learned potentials proposed, and r²SCAN+rVV10, optB88-vdW and RPBE are single points on those structures. optB88-vdW is close kin to rev-vdW-DF2, so their agreement shows little, and RPBE has no dispersion, so it binds large fragments too weakly. A star marks what is adsorbed. Each fragment is alone in its cell on a clean face, where a film that grows is crowded and rough. Energies are electronic, with no zero-point energy unless they say so. The slab is Cu64, with its lowest 32 atoms held, in a cell of 0.90 nm² by 22.5 Å, with a dipole correction. Its k-mesh is 2×2 shifted for structures and 4×4 shifted for energies, which are extrapolated from a Gaussian smearing of 0.2 eV. Each energy had a search for lower electronic states. rev-vdW-DF2's also tested for a magnet, and the other methods have spin only where it found one. Wavenumbers are with the slab held still, so by the reduced mass the stretch of a bond to one of its atoms is too low, by up to about half where that atom is much the lighter. Reactants and products are each at their lowest found, and apart, from runs that aren't among those timed here. Atoms count as bonded within 1.22 times the sum of their covalent radii plus 0.1 Å, and hollows of different stacking aren't told apart.", "search": "The learned potential PET-MAD began 18 scans and 40 guesses with the bonds half made, and refined the lowest, which it also tried at 24 other places. Another learned potential climbed from 32 copies of the lowest tops. DFT tried 2 of the lowest paths, and a lower one may exist. Moves between sites and conformers are taken to be faster than the step. One calculator jumped between all these structures, which is the likely cause of any warning on its trajectory's energy.", "known_errors": ["Against 15 barriers of small molecules on Ru, Rh, Ir and NiAl, derived from measurements (three are those of functionals that match molecular beams, one of them RPBE), the mean absolute error was 0.41 eV (46% of the mean size) in rev-vdW-DF2, 0.50 (55%) in r²SCAN+rVV10, 0.35 (39%) in optB88-vdW and 0.16 (18%) in RPBE. On average rev-vdW-DF2 put the 7 from the gas 0.56 eV (77%) too low, the 5 splittings on the surface 0.29 eV (31%) too low and the 3 recombinations 0.28 eV (22%) too high. In rev-vdW-DF2, 29 differences between them of over 0.2 eV (0.87 on average) were 58% off, and 86% had the right sign. So rev-vdW-DF2 missed our pass mark (0.2 eV and 25%, with differences under 50% off and 85% right in sign). RPBE met it. Trends between faces are barely tested. No measured case had a halogen, a precursor or a large ligand, or was on Mo or a silicide.", "A random 162 steps were searched again on PET-MAD alone, about three times as hard and from another seed. In rev-vdW-DF2 its top was over 0.1 eV lower (about 14% of a typical barrier) in 24, and that much higher in 11. Only 10 of the lower ones were converged saddles that lead to the products, and those were at most 0.5 eV lower.", "As a test of the program alone, VASP made r²SCAN+rVV10 single points on the same structures for 1099 steps of smaller fragments without spin. Its barriers differed from our DFT code's by a mean 0.004 eV (0.6% of their mean size), and by at most 0.03."], "outcome": "The top is a saddle that was converged on DFT's forces, with a negative curvature along its mode. DFT relaxations from its two sides gave the structures before and after it. Those could stop at 0.05 eV/Å, so either may be a shelf and no true minimum.", "top_above_the_reactants_eV": {"rev-vdW-DF2": 2.15, "r²SCAN+rVV10": 2.08, "optB88-vdW": 2.18, "RPBE": 2.41, "range": "0.33 eV, 15% of their mean size (0.10 eV without RPBE)"}, "reaction_energy_eV": {"rev-vdW-DF2": 1.31, "r²SCAN+rVV10": 1.16, "optB88-vdW": 1.34, "RPBE": 1.53, "range": "0.37 eV, 28% of their mean size (0.18 eV without RPBE)", "signs": "agree"}, "rates": {"about": "By transition-state theory, at kT/h over the highest in free energy of the top and the two sides, with no tunnelling, diffusion or count of equivalent paths. Where two fragments meet, a constant is per site, and is to be multiplied by both coverages. The adsorbate's atoms vibrate harmonically on a rigid slab, with imaginary modes and those under 50 cm⁻¹ raised to that, which understates the entropy of what is loosely bound.", "°C": [200, 300, 400], "forward": {"rev-vdW-DF2_zero_point_change_to_the_top_eV": -0.06, "rev-vdW-DF2_prefactor_over_the_top_at_300_°C_per_s": "1.0e+12", "log10_rate_constant_per_s": {"rev-vdW-DF2": [-10.2, -6.3, -3.6], "r²SCAN+rVV10": [-9.5, -5.7, -3.1], "optB88-vdW": [-10.6, -6.6, -3.8], "RPBE": [-13.1, -8.7, -5.6], "range": [3.6, 3.0, 2.5], "range_without_RPBE": [1.1, 0.9, 0.7]}}, "backward": {"rev-vdW-DF2_zero_point_change_to_the_top_eV": -0.03, "rev-vdW-DF2_prefactor_over_the_top_at_300_°C_per_s": "1.0e+13", "log10_rate_constant_per_s": {"rev-vdW-DF2": [4.3, 5.8, 6.9], "r²SCAN+rVV10": [3.4, 5.1, 6.3], "optB88-vdW": [4.3, 5.9, 7.0], "RPBE": [3.8, 5.5, 6.6], "range": [0.9, 0.8, 0.7], "range_without_RPBE": [0.9, 0.8, 0.7]}}}, "in_rev-vdW-DF2": {"apart": {"CFO*": "O to 1 Cu; C to 1 Cu", "CF*": "C to 3 Cu", "O*": "O to 3 Cu"}, "along_the_path": {"before": {"eV_against_the_top_on_the_structures_mesh": -2.28, "parting_O1–C2_Å": 1.23, "bonded": "O to 1 Cu; C to 1 Cu"}, "top": {"eV_against_the_top_on_the_structures_mesh": 0.0, "parting_O1–C2_Å": 2.0, "bonded": "O to 3 Cu; C to 3 Cu"}, "after": {"eV_against_the_top_on_the_structures_mesh": -0.55, "parting_O1–C2_Å": 3.06, "bonded": "O to 3 Cu; C to 3 Cu"}}, "at_the_top": {"bonds_to_the_slab_Å": {"O1–Cu(s)": [1.93, 1.96, 2.01], "C2–Cu(s)": [1.9, 1.95, 2.24]}, "own_bonds_Å": {"C2–F3": 1.31}, "bader_charge_e": -1.1, "bader_charges_e": {"O1": -0.88, "C2": 0.4, "F3": -0.62}, "work_function_eV": {"clean": 5.02, "with_it": 5.19}, "d_band_centre_of_the_bonded_atoms_when_clean_eV": -2.44, "largest_move_of_a_slab_atom_Å": 0.23, "wavenumbers_cm-1": "408i 108 156 270 321 350 404 500 1179", "structure_Å": "O1 0.00 0.00 1.24; C2 -1.12 -1.66 1.33; F3 -1.02 -1.87 2.61; Cu(s) 0.32 -1.51 0.02; Cu(s) -1.22 0.91 0.06; Cu(s) 1.43 0.86 0.12; Cu(s) -1.13 -3.52 0.09; Cu(s) -2.51 -1.32 0.08"}}, "run_times": ["a search for a fragment's poses with the learned potential PET-MAD (67 atoms): 824 s on 16 vCPUs (Intel Xeon).", "a search for a step's saddles with the learned potential PET-MAD (67 atoms): 348 s on 16 vCPUs (AMD EPYC).", "rev-vdW-DF2 search for a saddle and its ends in our DFT code, with the learned potential PET-MAD choosing the steps (67 atoms): 442 s on 16 vCPUs (AMD EPYC).", "rev-vdW-DF2 relaxation of a slab in our DFT code (64 atoms): 33 s on 16 vCPUs (AMD EPYC).", "rev-vdW-DF2 single point on a slab in our DFT code, with a search for lower electronic states, 3 runs (64 to 67 atoms): 61 to 339 s each on 16 vCPUs (AMD EPYC, Intel Xeon).", "r²SCAN+rVV10 single point on a slab in our DFT code, with a search for lower electronic states, 2 runs (64 to 67 atoms): 156 to 243 s each on 16 vCPUs (AMD EPYC).", "optB88-vdW single point on a slab in our DFT code, with a search for lower electronic states, 2 runs (64 to 67 atoms): 51 s each on 16 vCPUs (AMD EPYC).", "RPBE single point on a slab in our DFT code, with a search for lower electronic states, 2 runs (64 to 67 atoms): 42 to 43 s each on 16 vCPUs (AMD EPYC).", "searches for saddles and their ends with a learned potential, and not DFT (67 atoms): 13 s on one shared H100.", "rev-vdW-DF2 force constants of an adsorbate by finite differences in our DFT code (67 atoms): 183 s on 16 vCPUs (AMD EPYC)."]}